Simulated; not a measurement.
{"formula": "Ag3Co(NH3)2(CN)6", "space_group": "C2/c", "property": "band gap", "method": {"name": "HSE06, without phonons or spin–orbit coupling, but for the values that name the coupling", "program": "dft", "known_error": "In our tests on eight compounds of Cr, Fe, Co or Ni without moments, HSE06's gap was always wider than the measured one, by 0.5 to 2.3 eV, about as much as it lay above plain r²SCAN's."}, "notes": ["If this gap lies between the filled and the empty d levels of Co, HSE06 may overstate it, since in pyrite it sets such levels over 1 eV farther apart than GW does (Zhang and Jiang, 2021, Front. Chem. 9, 747972).", "Coordinates of k are in the reciprocal axes of the conventional cell.", "The remaining notes are on the crystal's structure and ground state.", "r²SCAN puts the magnetic metals Cr, Fe and Co too low in energy beside many of their compounds, so this crystal's energy above the hull may be too high."], "values": {"band_gap_eV": 4.69, "gap_type": "indirect", "valence_top_at": "zone-boundary point k = (0.5, 0.5, −0.5)", "conduction_bottom_at": "zone-boundary point k = (0, 1, 0)", "least_direct_gap_eV": 4.77, "least_direct_gap_at": "zone-boundary point k = (0.5, 0.5, −0.5)", "band_gap_with_spin_orbit_eV": 4.67}, "structure": {"cell": {"a": 7.092, "b": 13.251, "c": 14.508, "beta": 102.9}, "sites": [["Ag", "4e", 0, 0.0668, 0.25], ["Ag", "8f", 0.1979, 0.4248, 0.3063], ["Co", "4c", 0.25, 0.25, 0], ["C", "8f", -0.0085, 0.2163, 0.9519], ["C", "8f", 0.1962, 0.3129, 0.1063], ["C", "8f", 0.2128, 0.3713, 0.9339], ["N", "8f", 0.1675, 0.1935, 0.5814], ["N", "8f", 0.1743, 0.3537, 0.1739], ["N", "8f", 0.1907, 0.4468, 0.8923], ["N", "8f", 0.1961, 0.0753, 0.384], ["H", "8f", 0.155, 0.0324, 0.4341], ["H", "8f", 0.2893, 0.3525, 0.5911], ["H", "8f", 0.1696, 0.4488, 0.6199]], "relaxed_in": "r²SCAN+rVV10", "starting_structure": "a measured one from the Crystallography Open Database"}, "ground_state": {"method": "r²SCAN+rVV10", "program": "dft", "energy_above_hull_meV_per_atom": 259, "band_gap_eV": 3.15, "magnetic_order": "none"}, "notes_on_the_results": {"notes": ["The gap with spin–orbit coupling is HSE06's, less the 0.02 eV that the coupling takes from the gap in r²SCAN on this structure.", "The remaining notes are on the crystal's structure and ground state.", "Its volume ends 7% smaller and its cell's a ends 8% shorter than in the measured structure from which it began."]}, "run_times": {"this_property": ["HSE06 single point with band energies (48 atoms, 12 k-points, bands at 4 k-points): 31 s on 32 vCPUs (AMD EPYC).", "r²SCAN single point, 2 runs (48 atoms): 11 s (16 k-points) and 14 s (75 k-points) on 16 vCPUs (AMD EPYC).", "r²SCAN single point with band energies, 2 runs (48 atoms, 16 k-points): 22 s (bands at 41 k-points) and 29 s (bands at 69 k-points) on 16 vCPUs (AMD EPYC).", "r²SCAN+SOC single point with band energies (48 atoms, 16 k-points, with a search for the band edges over many further k-points): 32 s on 16 vCPUs (AMD EPYC).", "Together these used 45 vCPU-minutes.", "Of these, the runs added for a study of the band edges with spin–orbit coupling (methods run: r²SCAN, r²SCAN+SOC) used 29 vCPU-minutes.", "A calculation may also rest on runs that weren't added for it."]}}